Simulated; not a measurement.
{"formula": "Tl2BaMoCl8", "space_group": "P2/m", "property": "effective masses", "method": {"name": "r²SCAN+U+rVV10 without spin–orbit coupling or phonons, as the bare bands' conductivity masses, averaged over each edge's carriers at 300 K", "program": "The DFT code and BoltzTraP2 26.3.1", "known_error": "We have no test on magnets, whose masses depend strongly on the functional and the U."}, "notes": ["A carrier's mass is the harmonic mean over directions.", "The distance to the next band is the least at one k-point, among the states within 0.1 eV of the edge.", "Spin–orbit coupling on its heavy atoms can change the masses markedly.", "The moments are held in their order, which a real crystal may have lost at 300 K. Another order, even of nearly the same energy, can halve or double a heavy mass.", "These masses can depend strongly on the U, and with the same U two codes differed by a quarter in one of our tests. Real carriers in such a crystal may hop as small polarons, which are left out.", "The remaining notes are on the crystal's structure and ground state.", "r²SCAN+U+rVV10 can choose the wrong magnetic order, or give one to a crystal that really has none."], "caution": "Some of these results are doubtful; see the notes after them.", "structure": {"cell": {"a": 5.714, "b": 8.852, "c": 7.412, "beta": 106.56}, "sites": [["Tl", "2i", 0, 0.2597, 0], ["Ba", "1g", 0.5, 0, 0.5], ["Mo", "1h", 0.5, 0.5, 0.5], ["Cl", "2m", -0.0355, 0, 0.2525], ["Cl", "2n", 0.0886, 0.5, 0.3251], ["Cl", "4o", 0.4384, 0.3023, 0.7129]], "relaxed_in": "r²SCAN+U+rVV10 (U = 2.7 eV on Mo)", "starting_structure": "a calculated one from the Alexandria database"}, "values": {"electron_mass_mₑ": 2.1, "electron_masses_by_direction_mₑ": {"normal to the ab plane": 1.3, "along b": 2.5, "along a": 4.0}, "electron_density_of_states_mass_mₑ": 1.7, "effective_density_of_conduction_states_at_300_K_per_cm3": 5.7e+19, "distance_to_the_next_conduction_band_of_its_spin_eV": 1.82, "hole_mass_mₑ": 2.4, "hole_masses_by_direction_mₑ": {"at 10° from the normal to the ab plane": 1.2, "along b": 3.5, "at 10° from a": 8.1}, "hole_density_of_states_mass_mₑ": 2.6, "effective_density_of_valence_states_at_300_K_per_cm3": 1e+20, "distance_to_the_next_valence_band_of_its_spin_eV": 0.13}, "ground_state": {"method": "r²SCAN+U+rVV10", "program": "dft", "energy_above_hull_meV_per_atom": 113, "magnetic_order": "antiferromagnetic", "kind_of_order_is_decided_in_this_method": false}, "notes_on_the_results": {"notes": ["The gap of these bands, 0.48 eV, is well under HSE06's, 1.15, so their edges may be other states than the real ones, or have other shapes.", "The magnetic cell is twice as large as the crystal's primitive cell. That folds the bands, so the next band can be the same one, brought from another wavevector.", "The remaining notes are on the crystal's structure and ground state.", "The crystal's relaxation moved far from the starting structure.", "Started from a learned potential's guess instead, DFT relaxes the crystal into another form, with space group P-1 and 29.60 Å³ per atom, which is 3 meV per atom lower.", "The gap in r²SCAN+U+rVV10 may be too narrow, but a U on Mo or W can also open a gap in a crystal that is really a metal."]}, "run_times": {"this_property": ["r²SCAN+U+rVV10 single point with band energies, 5 runs (24 atoms, 60 k-points, spin-polarised): from 48 s (bands at 28 k-points) to 5.5 min (bands at 259 k-points) on 16 vCPUs, summing to 13 min.", "BoltzTraP2, band interpolation and Boltzmann transport (24 atoms, 8 bands, 435 irreducible k-points): 3 s on 4 vCPUs (AMD EPYC).", "Together these used 3.5 vCPU-hours."]}}